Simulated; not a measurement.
{"material": "amorphous Si₀.₇Nb₀.₃O₂.₁₅ on 4H-SiC", "family": "amorphous insulators on GaN and silicon carbide", "design": {"channel": "4H-SiC", "host": "Si", "guest": "Nb", "share": 0.3, "nitrogen": 0}, "what": "one periodic stack of amorphous Si₀.₇Nb₀.₃O₂.₁₅ and 4H-SiC(0001), with two interfaces", "formula": "Nb10C120H24O83Si143", "method": "Quenched from the melt with the learned potential PET-MAD, and partly relaxed in r²SCAN with the channel's inner planes held. The barriers use this stack's line-up, HSE06 edges for the channel, and dielectric-dependent PBE0 edges for the vibrating glass. The channel is two mirrored halves, whose backs are capped with hydrogen and face each other across a gap.", "check_against_measurements": {"summary": "Barriers for holes were compared with 18 photoemission values from three groups, mostly of simple oxides on GaN. A change of insulator within one group's values was 0.63 eV off, against 1.03 eV for predicting no change, but among the metal oxides alone it was hardly better than predicting no change. Barriers for electrons failed the same check (1.6 eV off, no better than no change), and oxynitrides, the interface's own dipole and the other properties are unchecked.", "properties": {"barrier for holes": {"bar": "missed, with an error in a change of 0.63 eV, where 0.5 was allowed and predicting no change gives 1.03", "least_change_taken_as_resolved": "0.65 eV"}}, "failed": {"barrier for electrons": "an error in a change of 1.63 eV, against a bar of 0.50 and 1.60 for predicting no change"}}, "known_limit": "Against 12 measured cases on GaN and SiC, ten of this method's conduction edges were within about 0.8 eV, as often high as low. MgO's was about 3 eV too low, and that of an oxide of Al and Ti 1.5 eV too high. So a change in the barrier for electrons between insulators was no better than predicting none.", "caveats": ["By our own rule, a cell is partly crystallised if its cations' strongest Bragg peak is over half a perfect crystal's. Glassy ones have 0.15 to 0.4 of it, and some lie between.", "The hybrid's gaps of these glasses can miss those of real films by about 2 eV either way. Silica's is 9.9 eV against a measured 8.9 (Afanas'ev and Stesmans, 2000), and MgO's barriers on GaN are 2.3 eV for holes and 0.1 for electrons, against a measured 1.2 and 2.8 (Supardan and colleagues, 2019)."], "against_photoemission": "This very pair wasn't compared. In the check's SiO₂ on 4H-SiC, the insulator's conduction edge over the channel's valence edge is 0.13 eV above one group's measured value, and the barrier for holes is 0.88 eV above one group's measured value. This design may miss by another amount.", "quench_ps": 13.8, "partly_crystallised": false, "strongest_bragg_peak_of_the_cations": 0.231, "barriers_ev": {"electrons": 1.357, "holes": 3.066}, "r2scan_gap_at_one_k_point_ev": 2.518, "largest_force_left_ev_angstrom": 0.11, "structure_from_learned_potential": {"lattice_angstrom": [[9.228, 5.328, 0.0], [-9.228, 5.328, 0.0], [0.0, 0.0, 46.314]], "sites_fractional": [["Si", 0.9953, 0.4996, 0.5914], ["Si", 0.1649, 0.836, 0.5916], ["Si", 0.9945, 0.0018, 0.5914], ["Si", 0.1638, 0.3308, 0.5894], ["Si", 0.3261, 0.6633, 0.5928], ["Si", 0.3332, 0.1683, 0.5912], ["Si", 0.4903, 0.5, 0.5937], ["Si", 0.6693, 0.8413, 0.5941], ["Si", 0.4986, 0.0052, 0.592], ["Si", 0.6637, 0.3357, 0.591], ["Si", 0.829, 0.6622, 0.5935], ["Si", 0.8314, 0.1701, 0.5885], ["C", 0.164, 0.668, 0.5787], ["C", 0.3318, 0.0012, 0.5776], ["C", 0.1649, 0.164, 0.5779], ["C", 0.3294, 0.5013, 0.5774], ["C", 0.4971, 0.834, 0.581], ["C", 0.4976, 0.3374, 0.5783], ["C", 0.6629, 0.6684, 0.5811], ["C", 0.83, 0.0009, 0.5765], ["C", 0.6635, 0.1694, 0.5772], ["C", 0.8295, 0.4996, 0.5776], ["C", 0.9951, 0.8327, 0.5794], ["C", 0.9996, 0.3358, 0.577], ["Si", 0.1664, 0.6668, 0.5376], ["Si", 0.3331, 0.0002, 0.5372], ["Si", 0.1665, 0.1658, 0.5371], ["Si", 0.3332, 0.5006, 0.5372], ["Si", 0.4995, 0.8333, 0.5384], ["Si", 0.4998, 0.3346, 0.5375], ["Si", 0.666, 0.6671, 0.5387], ["Si", 0.8324, 0.9993, 0.5368], ["Si", 0.6658, 0.1671, 0.5368], ["Si", 0.8323, 0.4998, 0.5372], ["Si", 0.9988, 0.8329, 0.5379], ["Si", 0.0002, 0.3342, 0.5368], ["C", 0.1667, 0.5, 0.5239], ["C", 0.3333, 0.8333, 0.5239], ["C", 0.1667, 1.0, 0.5239], ["C", 0.3333, 0.3333, 0.5239], ["C", 0.5, 0.6667, 0.5239], ["C", 0.5, 0.1667, 0.5239], ["C", 0.6667, 0.5, 0.5239], ["C", 0.8333, 0.8333, 0.5239], ["C", 0.6667, 1.0, 0.5239], ["C", 0.8333, 0.3333, 0.5239], ["C", 0.0, 0.6667, 0.5239], ["C", 0.0, 0.1667, 0.5239], ["Si", 0.1667, 0.5, 0.483], ["Si", 0.3333, 0.8333, 0.483], ["Si", 0.1667, 1.0, 0.483], ["Si", 0.3333, 0.3333, 0.483], ["Si", 0.5, 0.6667, 0.483], ["Si", 0.5, 0.1667, 0.483], ["Si", 0.6667, 0.5, 0.483], ["Si", 0.8333, 0.8333, 0.483], ["Si", 0.6667, 1.0, 0.483], ["Si", 0.8333, 0.3333, 0.483], ["Si", 0.0, 0.6667, 0.483], ["Si", 0.0, 0.1667, 0.483], ["C", 0.1667, 0.6667, 0.4694], ["C", 0.3333, 0.0, 0.4694], ["C", 0.1667, 0.1667, 0.4694], ["C", 0.3333, 0.5, 0.4694], ["C", 0.5, 0.8333, 0.4694], ["C", 0.5, 0.3333, 0.4694], ["C", 0.6667, 0.6667, 0.4694], ["C", 0.8333, 0.0, 0.4694], ["C", 0.6667, 0.1667, 0.4694], ["C", 0.8333, 0.5, 0.4694], ["C", 0.0, 0.8333, 0.4694], ["C", 0.0, 0.3333, 0.4694], ["Si", 0.1667, 0.6667, 0.4286], ["Si", 0.3333, 0.0, 0.4286], ["Si", 0.1667, 0.1667, 0.4286], ["Si", 0.3333, 0.5, 0.4286], ["Si", 0.5, 0.8333, 0.4286], ["Si", 0.5, 0.3333, 0.4286], ["Si", 0.6667, 0.6667, 0.4286], ["Si", 0.8333, 0.0, 0.4286], ["Si", 0.6667, 0.1667, 0.4286], ["Si", 0.8333, 0.5, 0.4286], ["Si", 0.0, 0.8333, 0.4286], ["Si", 0.0, 0.3333, 0.4286], ["C", 1.0, 0.5, 0.4151], ["C", 0.1667, 0.8333, 0.4151], ["C", 0.0, 0.0, 0.4151], ["C", 0.1667, 0.3333, 0.4151], ["C", 0.3333, 0.6667, 0.4151], ["C", 0.3333, 0.1667, 0.4151], ["C", 0.5, 0.5, 0.4151], ["C", 0.6667, 0.8333, 0.4151], ["C", 0.5, 1.0, 0.4151], ["C", 0.6667, 0.3333, 0.4151], ["C", 0.8333, 0.6667, 0.4151], ["C", 0.8333, 0.1667, 0.4151], ["Si", 1.0, 0.5, 0.3742], ["Si", 0.1667, 0.8333, 0.3742], ["Si", 0.0, 0.0, 0.3742], ["Si", 0.1667, 0.3333, 0.3742], ["Si", 0.3333, 0.6667, 0.3742], ["Si", 0.3333, 0.1667, 0.3742], ["Si", 0.5, 0.5, 0.3742], ["Si", 0.6667, 0.8333, 0.3742], ["Si", 0.5, 1.0, 0.3742], ["Si", 0.6667, 0.3333, 0.3742], ["Si", 0.8333, 0.6667, 0.3742], ["Si", 0.8333, 0.1667, 0.3742], ["C", 0.1667, 0.6667, 0.3606], ["C", 0.3333, 0.0, 0.3606], ["C", 0.1667, 0.1667, 0.3606], ["C", 0.3333, 0.5, 0.3606], ["C", 0.5, 0.8333, 0.3606], ["C", 0.5, 0.3333, 0.3606], ["C", 0.6667, 0.6667, 0.3606], ["C", 0.8333, 0.0, 0.3606], ["C", 0.6667, 0.1667, 0.3606], ["C", 0.8333, 0.5, 0.3606], ["C", 0.0, 0.8333, 0.3606], ["C", 0.0, 0.3333, 0.3606], ["H", 0.1667, 0.6667, 0.3375], ["H", 0.3333, 0.0, 0.3375], ["H", 0.1667, 0.1667, 0.3375], ["H", 0.3333, 0.5, 0.3375], ["H", 0.5, 0.8333, 0.3375], ["H", 0.5, 0.3333, 0.3375], ["H", 0.6667, 0.6667, 0.3375], ["H", 0.8333, 0.0, 0.3375], ["H", 0.6667, 0.1667, 0.3375], ["H", 0.8333, 0.5, 0.3375], ["H", 0.0, 0.8333, 0.3375], ["H", 0.0, 0.3333, 0.3375], ["Si", 0.0028, 0.5053, 0.0008], ["Si", 0.165, 0.8318, 0.0021], ["Si", 0.0059, 0.0076, 0.9985], ["Si", 0.1721, 0.3375, 0.0009], ["Si", 0.3319, 0.6699, 0.0004], ["Si", 0.334, 0.1683, 0.0028], ["Si", 0.5012, 0.5067, 1.0], ["Si", 0.6679, 0.8341, 0.9994], ["Si", 0.4989, 0.0057, 0.9998], ["Si", 0.669, 0.3393, 0.0012], ["Si", 0.8341, 0.6739, 0.9991], ["Si", 0.8363, 0.1734, 0.9994], ["C", 0.1673, 0.6683, 0.0156], ["C", 0.3328, 0.0016, 0.0143], ["C", 0.1688, 0.1699, 0.0145], ["C", 0.3345, 0.5048, 0.0138], ["C", 0.5007, 0.8383, 0.0123], ["C", 0.4997, 0.3366, 0.0136], ["C", 0.6675, 0.6692, 0.0145], ["C", 0.837, 0.0049, 0.0118], ["C", 0.6679, 0.1697, 0.0133], ["C", 0.8361, 0.5059, 0.0134], ["C", 0.0014, 0.8398, 0.013], ["C", 0.0034, 0.3374, 0.0131], ["Si", 0.1667, 0.6665, 0.0553], ["Si", 0.3332, 0.0, 0.055], ["Si", 0.1666, 0.1667, 0.055], ["Si", 0.3336, 0.5011, 0.0545], ["Si", 0.5002, 0.8342, 0.0539], ["Si", 0.5, 0.3343, 0.0546], ["Si", 0.6668, 0.6669, 0.0544], ["Si", 0.8342, 0.0007, 0.0536], ["Si", 0.667, 0.1668, 0.0543], ["Si", 0.8339, 0.5015, 0.0543], ["Si", 0.9995, 0.8345, 0.0541], ["Si", 0.0006, 0.3341, 0.0543], ["C", 0.1667, 0.5, 0.0678], ["C", 0.3333, 0.8333, 0.0678], ["C", 0.1667, 1.0, 0.0678], ["C", 0.3333, 0.3333, 0.0678], ["C", 0.5, 0.6667, 0.0678], ["C", 0.5, 0.1667, 0.0678], ["C", 0.6667, 0.5, 0.0678], ["C", 0.8333, 0.8333, 0.0678], ["C", 0.6667, 1.0, 0.0678], ["C", 0.8333, 0.3333, 0.0678], ["C", 0.0, 0.6667, 0.0678], ["C", 0.0, 0.1667, 0.0678], ["Si", 0.1667, 0.5, 0.1087], ["Si", 0.3333, 0.8333, 0.1087], ["Si", 0.1667, 1.0, 0.1087], ["Si", 0.3333, 0.3333, 0.1087], ["Si", 0.5, 0.6667, 0.1087], ["Si", 0.5, 0.1667, 0.1087], ["Si", 0.6667, 0.5, 0.1087], ["Si", 0.8333, 0.8333, 0.1087], ["Si", 0.6667, 1.0, 0.1087], ["Si", 0.8333, 0.3333, 0.1087], ["Si", 0.0, 0.6667, 0.1087], ["Si", 0.0, 0.1667, 0.1087], ["C", 0.1667, 0.6667, 0.1223], ["C", 0.3333, 0.0, 0.1223], ["C", 0.1667, 0.1667, 0.1223], ["C", 0.3333, 0.5, 0.1223], ["C", 0.5, 0.8333, 0.1223], ["C", 0.5, 0.3333, 0.1223], ["C", 0.6667, 0.6667, 0.1223], ["C", 0.8333, 0.0, 0.1223], ["C", 0.6667, 0.1667, 0.1223], ["C", 0.8333, 0.5, 0.1223], ["C", 0.0, 0.8333, 0.1223], ["C", 0.0, 0.3333, 0.1223], ["Si", 0.1667, 0.6667, 0.1631], ["Si", 0.3333, 0.0, 0.1631], ["Si", 0.1667, 0.1667, 0.1631], ["Si", 0.3333, 0.5, 0.1631], ["Si", 0.5, 0.8333, 0.1631], ["Si", 0.5, 0.3333, 0.1631], ["Si", 0.6667, 0.6667, 0.1631], ["Si", 0.8333, 0.0, 0.1631], ["Si", 0.6667, 0.1667, 0.1631], ["Si", 0.8333, 0.5, 0.1631], ["Si", 0.0, 0.8333, 0.1631], ["Si", 0.0, 0.3333, 0.1631], ["C", 1.0, 0.5, 0.1766], ["C", 0.1667, 0.8333, 0.1766], ["C", 0.0, 0.0, 0.1766], ["C", 0.1667, 0.3333, 0.1766], ["C", 0.3333, 0.6667, 0.1766], ["C", 0.3333, 0.1667, 0.1766], ["C", 0.5, 0.5, 0.1766], ["C", 0.6667, 0.8333, 0.1766], ["C", 0.5, 1.0, 0.1766], ["C", 0.6667, 0.3333, 0.1766], ["C", 0.8333, 0.6667, 0.1766], ["C", 0.8333, 0.1667, 0.1766], ["Si", 1.0, 0.5, 0.2175], ["Si", 0.1667, 0.8333, 0.2175], ["Si", 0.0, 0.0, 0.2175], ["Si", 0.1667, 0.3333, 0.2175], ["Si", 0.3333, 0.6667, 0.2175], ["Si", 0.3333, 0.1667, 0.2175], ["Si", 0.5, 0.5, 0.2175], ["Si", 0.6667, 0.8333, 0.2175], ["Si", 0.5, 1.0, 0.2175], ["Si", 0.6667, 0.3333, 0.2175], ["Si", 0.8333, 0.6667, 0.2175], ["Si", 0.8333, 0.1667, 0.2175], ["C", 0.1667, 0.6667, 0.2311], ["C", 0.3333, 0.0, 0.2311], ["C", 0.1667, 0.1667, 0.2311], ["C", 0.3333, 0.5, 0.2311], ["C", 0.5, 0.8333, 0.2311], ["C", 0.5, 0.3333, 0.2311], ["C", 0.6667, 0.6667, 0.2311], ["C", 0.8333, 0.0, 0.2311], ["C", 0.6667, 0.1667, 0.2311], ["C", 0.8333, 0.5, 0.2311], ["C", 0.0, 0.8333, 0.2311], ["C", 0.0, 0.3333, 0.2311], ["H", 0.1667, 0.6667, 0.2542], ["H", 0.3333, 0.0, 0.2542], ["H", 0.1667, 0.1667, 0.2542], ["H", 0.3333, 0.5, 0.2542], ["H", 0.5, 0.8333, 0.2542], ["H", 0.5, 0.3333, 0.2542], ["H", 0.6667, 0.6667, 0.2542], ["H", 0.8333, 0.0, 0.2542], ["H", 0.6667, 0.1667, 0.2542], ["H", 0.8333, 0.5, 0.2542], ["H", 0.0, 0.8333, 0.2542], ["H", 0.0, 0.3333, 0.2542], ["Nb", 0.8666, 0.524, 0.6573], ["O", 0.7848, 0.7597, 0.7572], ["O", 0.0659, 0.861, 0.7828], ["O", 0.9663, 0.6562, 0.7339], ["Nb", 0.6593, 0.6601, 0.9402], ["O", 0.0831, 0.125, 0.716], ["O", 0.3571, 0.8905, 0.7443], ["Si", 0.0311, 0.9387, 0.8696], ["Si", 0.6085, 0.1652, 0.8205], ["O", 0.9345, 0.2581, 0.7175], ["O", 0.0416, 0.0416, 0.9627], ["O", 0.2977, 0.4374, 0.803], ["O", 0.1691, 0.3208, 0.6245], ["O", 0.3057, 0.8891, 0.6774], ["O", 0.5966, 0.2087, 0.7875], ["O", 0.0219, 0.5249, 0.9653], ["Si", 0.5012, 0.1769, 0.6404], ["O", 0.9176, 0.9576, 0.8895], ["O", 0.4094, 0.3486, 0.8652], ["O", 0.846, 0.1957, 0.9646], ["O", 0.0066, 0.4632, 0.8684], ["O", 0.6978, 0.8813, 0.6294], ["O", 0.3576, 0.1729, 0.6265], ["O", 0.118, 0.972, 0.6705], ["O", 0.1021, 0.2863, 0.7618], ["O", 0.7948, 0.5684, 0.8717], ["Si", 0.8132, 0.0259, 0.8855], ["O", 0.1648, 0.8111, 0.9672], ["Si", 0.4822, 0.855, 0.7335], ["O", 0.8667, 0.0421, 0.7546], ["O", 0.4507, 0.0759, 0.836], ["O", 0.3712, 0.482, 0.6862], ["O", 0.7671, 0.0644, 0.916], ["Si", 0.1568, 0.8477, 0.6607], ["Si", 0.4347, 0.574, 0.7156], ["O", 0.876, 0.1006, 0.6718], ["Si", 0.2702, 0.3697, 0.77], ["O", 0.9704, 0.88, 0.8374], ["Si", 0.1841, 0.1863, 0.9496], ["O", 0.1678, 0.6887, 0.9182], ["O", 0.3075, 0.6375, 0.6288], ["Nb", 0.445, 0.4618, 0.8298], ["O", 0.4737, 0.1976, 0.7318], ["Nb", 0.788, 0.6555, 0.7227], ["O", 0.589, 0.8532, 0.7577], ["O", 0.1839, 0.3552, 0.8736], ["O", 0.7082, 0.3085, 0.8391], ["Nb", 0.2822, 0.4734, 0.6502], ["O", 0.8429, 0.3465, 0.6739], ["O", 0.6684, 0.4985, 0.9223], ["Nb", 0.8632, 0.4942, 0.8486], ["Nb", 0.4083, 0.0373, 0.7059], ["Nb", 0.5321, 0.3121, 0.765], ["O", 0.2337, 0.2201, 0.9166], ["Si", 0.3482, 0.903, 0.8412], ["O", 0.6654, 0.8196, 0.9651], ["Si", 0.4038, 0.0831, 0.9425], ["O", 0.4994, 0.5155, 0.9651], ["O", 0.9797, 0.4946, 0.6259], ["O", 0.1887, 0.3229, 0.9657], ["O", 0.9082, 0.8449, 0.7064], ["O", 0.1029, 0.3859, 0.6718], ["Nb", 0.6166, 0.8643, 0.8288], ["O", 0.6483, 0.3234, 0.6274], ["Si", 0.1639, 0.6695, 0.9526], ["Si", 0.8439, 0.0349, 0.6394], ["O", 0.6055, 0.643, 0.7142], ["Si", 0.6621, 0.3548, 0.932], ["O", 0.5593, 0.4294, 0.8068], ["O", 0.3352, 0.2608, 0.7724], ["O", 0.6343, 0.7313, 0.9091], ["O", 0.5049, 0.0361, 0.627], ["O", 0.1947, 0.9604, 0.7222], ["Si", 0.7516, 0.8834, 0.766], ["O", 0.5098, 0.2136, 0.9224], ["O", 0.8326, 0.6892, 0.9646], ["O", 0.3988, 0.7047, 0.716], ["O", 0.5591, 0.9935, 0.7112], ["O", 0.6647, 0.3411, 0.9668], ["O", 0.162, 0.6547, 0.7739], ["O", 0.7864, 0.3249, 0.9202], ["O", 0.0375, 0.6851, 0.6712], ["O", 0.8325, 0.1651, 0.6234], ["O", 0.4931, 0.1765, 0.6748], ["Si", 0.2546, 0.2548, 0.8814], ["O", 0.3065, 0.667, 0.9652], ["Si", 0.852, 0.2247, 0.9304], ["O", 0.4803, 0.0244, 0.9646], ["O", 0.6748, 0.4751, 0.7491], ["Si", 0.0265, 0.334, 0.8811], ["O", 0.3317, 0.8627, 0.8754], ["O", 0.173, 0.8469, 0.6264], ["O", 0.976, 0.0147, 0.6263], ["O", 0.0705, 0.8289, 0.8862], ["O", 0.014, 0.3124, 0.9165], ["Nb", 0.1364, 0.7771, 0.7543], ["Si", 0.9377, 0.2719, 0.6824], ["O", 0.6744, 0.9182, 0.8666], ["O", 0.5437, 0.6546, 0.838], ["O", 0.7478, 0.8741, 0.8012], ["Si", 0.0716, 0.9775, 0.7038], ["O", 0.9357, 0.6305, 0.8178], ["O", 0.1762, 0.0967, 0.8666], ["O", 0.3681, 0.485, 0.7454], ["O", 0.1908, 0.8491, 0.8292], ["O", 0.9027, 0.1791, 0.868], ["O", 0.6776, 0.0624, 0.819], ["O", 0.4548, 0.491, 0.6285], ["O", 0.2815, 0.969, 0.9221], ["Si", 0.2123, 0.8347, 0.8996], ["O", 0.7585, 0.5419, 0.6873], ["Si", 0.9948, 0.1759, 0.7372], ["Si", 0.0352, 0.8055, 0.8156], ["O", 0.4213, 0.8192, 0.8255], ["O", 0.3198, 0.1555, 0.9645], ["O", 0.8262, 0.636, 0.6282]]}, "structure_after_r2scan": {"lattice_angstrom": [[9.228, 5.328, 0.0], [-9.228, 5.328, 0.0], [0.0, 0.0, 46.314]], "sites_fractional": [["Si", 0.9965, 0.4959, 0.5909], ["Si", 0.1662, 0.8326, 0.5911], ["Si", 0.9964, 0.9992, 0.5911], ["Si", 0.1655, 0.3288, 0.5893], ["Si", 0.3273, 0.66, 0.5929], ["Si", 0.3348, 0.1654, 0.5912], ["Si", 0.4925, 0.4974, 0.5932], ["Si", 0.6707, 0.8386, 0.5938], ["Si", 0.4994, 0.0014, 0.5915], ["Si", 0.6648, 0.3321, 0.591], ["Si", 0.8304, 0.6588, 0.5935], ["Si", 0.8329, 0.1671, 0.5886], ["C", 0.1649, 0.665, 0.5785], ["C", 0.3323, 0.9983, 0.5775], ["C", 0.1666, 0.162, 0.5779], ["C", 0.3308, 0.4989, 0.5773], ["C", 0.4981, 0.831, 0.5809], ["C", 0.4992, 0.3348, 0.5782], ["C", 0.6649, 0.6663, 0.5811], ["C", 0.8316, 0.9987, 0.5764], ["C", 0.6651, 0.1667, 0.5772], ["C", 0.8303, 0.4966, 0.5776], ["C", 0.9964, 0.8302, 0.5794], ["C", 0.0006, 0.3327, 0.5769], ["Si", 0.1666, 0.6662, 0.5376], ["Si", 0.3332, 0.9998, 0.5372], ["Si", 0.1668, 0.1654, 0.5372], ["Si", 0.3332, 0.5002, 0.5372], ["Si", 0.4996, 0.8326, 0.5383], ["Si", 0.5, 0.3341, 0.5375], ["Si", 0.6663, 0.6667, 0.5386], ["Si", 0.8327, 0.9991, 0.5368], ["Si", 0.6662, 0.1669, 0.5369], ["Si", 0.8324, 0.4992, 0.5372], ["Si", 0.9988, 0.8324, 0.5379], ["Si", 0.0004, 0.3336, 0.5368], ["C", 0.1667, 0.5, 0.5239], ["C", 0.3333, 0.8333, 0.5239], ["C", 0.1667, 1.0, 0.5239], ["C", 0.3333, 0.3333, 0.5239], ["C", 0.5, 0.6667, 0.5239], ["C", 0.5, 0.1667, 0.5239], ["C", 0.6667, 0.5, 0.5239], ["C", 0.8333, 0.8333, 0.5239], ["C", 0.6667, 1.0, 0.5239], ["C", 0.8333, 0.3333, 0.5239], ["C", 0.0, 0.6667, 0.5239], ["C", 0.0, 0.1667, 0.5239], ["Si", 0.1667, 0.5, 0.483], ["Si", 0.3333, 0.8333, 0.483], ["Si", 0.1667, 1.0, 0.483], ["Si", 0.3333, 0.3333, 0.483], ["Si", 0.5, 0.6667, 0.483], ["Si", 0.5, 0.1667, 0.483], ["Si", 0.6667, 0.5, 0.483], ["Si", 0.8333, 0.8333, 0.483], ["Si", 0.6667, 1.0, 0.483], ["Si", 0.8333, 0.3333, 0.483], ["Si", 0.0, 0.6667, 0.483], ["Si", 0.0, 0.1667, 0.483], ["C", 0.1667, 0.6667, 0.4694], ["C", 0.3333, 0.0, 0.4694], ["C", 0.1667, 0.1667, 0.4694], ["C", 0.3333, 0.5, 0.4694], ["C", 0.5, 0.8333, 0.4694], ["C", 0.5, 0.3333, 0.4694], ["C", 0.6667, 0.6667, 0.4694], ["C", 0.8333, 0.0, 0.4694], ["C", 0.6667, 0.1667, 0.4694], ["C", 0.8333, 0.5, 0.4694], ["C", 0.0, 0.8333, 0.4694], ["C", 0.0, 0.3333, 0.4694], ["Si", 0.1667, 0.6667, 0.4286], ["Si", 0.3333, 0.0, 0.4286], ["Si", 0.1667, 0.1667, 0.4286], ["Si", 0.3333, 0.5, 0.4286], ["Si", 0.5, 0.8333, 0.4286], ["Si", 0.5, 0.3333, 0.4286], ["Si", 0.6667, 0.6667, 0.4286], ["Si", 0.8333, 0.0, 0.4286], ["Si", 0.6667, 0.1667, 0.4286], ["Si", 0.8333, 0.5, 0.4286], ["Si", 0.0, 0.8333, 0.4286], ["Si", 0.0, 0.3333, 0.4286], ["C", 1.0, 0.5, 0.4151], ["C", 0.1667, 0.8333, 0.4151], ["C", 0.0, 0.0, 0.4151], ["C", 0.1667, 0.3333, 0.4151], ["C", 0.3333, 0.6667, 0.4151], ["C", 0.3333, 0.1667, 0.4151], ["C", 0.5, 0.5, 0.4151], ["C", 0.6667, 0.8333, 0.4151], ["C", 0.5, 1.0, 0.4151], ["C", 0.6667, 0.3333, 0.4151], ["C", 0.8333, 0.6667, 0.4151], ["C", 0.8333, 0.1667, 0.4151], ["Si", 1.0, 0.5, 0.3742], ["Si", 0.1667, 0.8333, 0.3742], ["Si", 0.0, 0.0, 0.3742], ["Si", 0.1667, 0.3333, 0.3742], ["Si", 0.3333, 0.6667, 0.3742], ["Si", 0.3333, 0.1667, 0.3742], ["Si", 0.5, 0.5, 0.3742], ["Si", 0.6667, 0.8333, 0.3742], ["Si", 0.5, 1.0, 0.3742], ["Si", 0.6667, 0.3333, 0.3742], ["Si", 0.8333, 0.6667, 0.3742], ["Si", 0.8333, 0.1667, 0.3742], ["C", 0.1667, 0.6667, 0.3606], ["C", 0.3333, 0.0, 0.3606], ["C", 0.1667, 0.1667, 0.3606], ["C", 0.3333, 0.5, 0.3606], ["C", 0.5, 0.8333, 0.3606], ["C", 0.5, 0.3333, 0.3606], ["C", 0.6667, 0.6667, 0.3606], ["C", 0.8333, 0.0, 0.3606], ["C", 0.6667, 0.1667, 0.3606], ["C", 0.8333, 0.5, 0.3606], ["C", 0.0, 0.8333, 0.3606], ["C", 0.0, 0.3333, 0.3606], ["H", 0.1667, 0.6667, 0.3375], ["H", 0.3333, 0.0, 0.3375], ["H", 0.1667, 0.1667, 0.3375], ["H", 0.3333, 0.5, 0.3375], ["H", 0.5, 0.8333, 0.3375], ["H", 0.5, 0.3333, 0.3375], ["H", 0.6667, 0.6667, 0.3375], ["H", 0.8333, 0.0, 0.3375], ["H", 0.6667, 0.1667, 0.3375], ["H", 0.8333, 0.5, 0.3375], ["H", 0.0, 0.8333, 0.3375], ["H", 0.0, 0.3333, 0.3375], ["Si", 0.0021, 0.5023, 0.0008], ["Si", 0.1649, 0.8295, 0.0019], ["Si", 0.0044, 0.0043, 0.9987], ["Si", 0.1716, 0.3349, 0.0006], ["Si", 0.3325, 0.6677, 0.0006], ["Si", 0.3334, 0.1654, 0.0028], ["Si", 0.5011, 0.5031, 0.9998], ["Si", 0.6672, 0.8312, 0.9991], ["Si", 0.4988, 0.0039, 0.9997], ["Si", 0.6696, 0.3367, 0.001], ["Si", 0.8347, 0.6717, 0.9992], ["Si", 0.8352, 0.1697, 0.9994], ["C", 0.1671, 0.6661, 0.0156], ["C", 0.3323, 0.9992, 0.0142], ["C", 0.1684, 0.1677, 0.0144], ["C", 0.3347, 0.5022, 0.0136], ["C", 0.501, 0.8368, 0.0122], ["C", 0.5, 0.3338, 0.0133], ["C", 0.6672, 0.6668, 0.0143], ["C", 0.8357, 0.002, 0.0118], ["C", 0.6678, 0.1676, 0.0133], ["C", 0.8357, 0.5035, 0.0134], ["C", 0.0018, 0.8375, 0.0131], ["C", 0.0028, 0.3345, 0.0129], ["Si", 0.1665, 0.6661, 0.0552], ["Si", 0.3331, 0.9995, 0.0549], ["Si", 0.1666, 0.1664, 0.0549], ["Si", 0.3336, 0.5006, 0.0543], ["Si", 0.5003, 0.834, 0.0538], ["Si", 0.5, 0.3338, 0.0545], ["Si", 0.6667, 0.6665, 0.0543], ["Si", 0.8339, 0.9999, 0.0535], ["Si", 0.6669, 0.1663, 0.0542], ["Si", 0.8339, 0.5011, 0.0542], ["Si", 0.9998, 0.8342, 0.0541], ["Si", 0.0006, 0.3336, 0.0541], ["C", 0.1667, 0.5, 0.0678], ["C", 0.3333, 0.8333, 0.0678], ["C", 0.1667, 1.0, 0.0678], ["C", 0.3333, 0.3333, 0.0678], ["C", 0.5, 0.6667, 0.0678], ["C", 0.5, 0.1667, 0.0678], ["C", 0.6667, 0.5, 0.0678], ["C", 0.8333, 0.8333, 0.0678], ["C", 0.6667, 1.0, 0.0678], ["C", 0.8333, 0.3333, 0.0678], ["C", 0.0, 0.6667, 0.0678], ["C", 0.0, 0.1667, 0.0678], ["Si", 0.1667, 0.5, 0.1087], ["Si", 0.3333, 0.8333, 0.1087], ["Si", 0.1667, 1.0, 0.1087], ["Si", 0.3333, 0.3333, 0.1087], ["Si", 0.5, 0.6667, 0.1087], ["Si", 0.5, 0.1667, 0.1087], ["Si", 0.6667, 0.5, 0.1087], ["Si", 0.8333, 0.8333, 0.1087], ["Si", 0.6667, 1.0, 0.1087], ["Si", 0.8333, 0.3333, 0.1087], ["Si", 0.0, 0.6667, 0.1087], ["Si", 0.0, 0.1667, 0.1087], ["C", 0.1667, 0.6667, 0.1223], ["C", 0.3333, 0.0, 0.1223], ["C", 0.1667, 0.1667, 0.1223], ["C", 0.3333, 0.5, 0.1223], ["C", 0.5, 0.8333, 0.1223], ["C", 0.5, 0.3333, 0.1223], ["C", 0.6667, 0.6667, 0.1223], ["C", 0.8333, 0.0, 0.1223], ["C", 0.6667, 0.1667, 0.1223], ["C", 0.8333, 0.5, 0.1223], ["C", 0.0, 0.8333, 0.1223], ["C", 0.0, 0.3333, 0.1223], ["Si", 0.1667, 0.6667, 0.1631], ["Si", 0.3333, 0.0, 0.1631], ["Si", 0.1667, 0.1667, 0.1631], ["Si", 0.3333, 0.5, 0.1631], ["Si", 0.5, 0.8333, 0.1631], ["Si", 0.5, 0.3333, 0.1631], ["Si", 0.6667, 0.6667, 0.1631], ["Si", 0.8333, 0.0, 0.1631], ["Si", 0.6667, 0.1667, 0.1631], ["Si", 0.8333, 0.5, 0.1631], ["Si", 0.0, 0.8333, 0.1631], ["Si", 0.0, 0.3333, 0.1631], ["C", 1.0, 0.5, 0.1766], ["C", 0.1667, 0.8333, 0.1766], ["C", 0.0, 0.0, 0.1766], ["C", 0.1667, 0.3333, 0.1766], ["C", 0.3333, 0.6667, 0.1766], ["C", 0.3333, 0.1667, 0.1766], ["C", 0.5, 0.5, 0.1766], ["C", 0.6667, 0.8333, 0.1766], ["C", 0.5, 1.0, 0.1766], ["C", 0.6667, 0.3333, 0.1766], ["C", 0.8333, 0.6667, 0.1766], ["C", 0.8333, 0.1667, 0.1766], ["Si", 1.0, 0.5, 0.2175], ["Si", 0.1667, 0.8333, 0.2175], ["Si", 0.0, 0.0, 0.2175], ["Si", 0.1667, 0.3333, 0.2175], ["Si", 0.3333, 0.6667, 0.2175], ["Si", 0.3333, 0.1667, 0.2175], ["Si", 0.5, 0.5, 0.2175], ["Si", 0.6667, 0.8333, 0.2175], ["Si", 0.5, 1.0, 0.2175], ["Si", 0.6667, 0.3333, 0.2175], ["Si", 0.8333, 0.6667, 0.2175], ["Si", 0.8333, 0.1667, 0.2175], ["C", 0.1667, 0.6667, 0.2311], ["C", 0.3333, 0.0, 0.2311], ["C", 0.1667, 0.1667, 0.2311], ["C", 0.3333, 0.5, 0.2311], ["C", 0.5, 0.8333, 0.2311], ["C", 0.5, 0.3333, 0.2311], ["C", 0.6667, 0.6667, 0.2311], ["C", 0.8333, 0.0, 0.2311], ["C", 0.6667, 0.1667, 0.2311], ["C", 0.8333, 0.5, 0.2311], ["C", 0.0, 0.8333, 0.2311], ["C", 0.0, 0.3333, 0.2311], ["H", 0.1667, 0.6667, 0.2542], ["H", 0.3333, 0.0, 0.2542], ["H", 0.1667, 0.1667, 0.2542], ["H", 0.3333, 0.5, 0.2542], ["H", 0.5, 0.8333, 0.2542], ["H", 0.5, 0.3333, 0.2542], ["H", 0.6667, 0.6667, 0.2542], ["H", 0.8333, 0.0, 0.2542], ["H", 0.6667, 0.1667, 0.2542], ["H", 0.8333, 0.5, 0.2542], ["H", 0.0, 0.8333, 0.2542], ["H", 0.0, 0.3333, 0.2542], ["Nb", 0.8662, 0.5101, 0.6563], ["O", 0.7924, 0.7371, 0.7575], ["O", 0.077, 0.8415, 0.7828], ["O", 0.9747, 0.6311, 0.7341], ["Nb", 0.6609, 0.6527, 0.941], ["O", 0.0849, 0.1026, 0.7157], ["O", 0.3601, 0.8604, 0.7425], ["Si", 0.0338, 0.9207, 0.8692], ["Si", 0.6132, 0.1377, 0.8194], ["O", 0.947, 0.2472, 0.718], ["O", 0.0372, 0.0357, 0.9629], ["O", 0.3028, 0.4044, 0.8029], ["O", 0.1719, 0.3187, 0.6244], ["O", 0.3093, 0.8674, 0.6761], ["O", 0.6002, 0.1748, 0.7862], ["O", 0.0222, 0.5209, 0.9653], ["Si", 0.502, 0.1689, 0.6403], ["O", 0.919, 0.9374, 0.889], ["O", 0.4091, 0.3293, 0.8663], ["O", 0.8423, 0.1851, 0.9644], ["O", 0.0035, 0.4436, 0.8683], ["O", 0.7006, 0.8773, 0.6291], ["O", 0.3608, 0.1688, 0.6265], ["O", 0.1233, 0.9559, 0.6707], ["O", 0.101, 0.2501, 0.7633], ["O", 0.7805, 0.5399, 0.8689], ["Si", 0.8135, 0.0048, 0.8858], ["O", 0.1662, 0.8077, 0.9669], ["Si", 0.4863, 0.8264, 0.732], ["O", 0.8605, 0.0153, 0.7518], ["O", 0.4545, 0.0507, 0.8348], ["O", 0.3754, 0.4538, 0.6854], ["O", 0.7675, 0.045, 0.9161], ["Si", 0.1598, 0.8312, 0.6601], ["Si", 0.4349, 0.5432, 0.7151], ["O", 0.8824, 0.0948, 0.6717], ["Si", 0.2716, 0.3389, 0.7695], ["O", 0.9777, 0.861, 0.8369], ["Si", 0.1795, 0.1786, 0.9498], ["O", 0.1728, 0.6802, 0.9186], ["O", 0.3096, 0.6315, 0.6288], ["Nb", 0.4497, 0.4337, 0.8297], ["O", 0.4868, 0.1726, 0.7312], ["Nb", 0.7942, 0.6294, 0.7235], ["O", 0.5892, 0.8216, 0.7567], ["O", 0.1803, 0.336, 0.8731], ["O", 0.7166, 0.2834, 0.837], ["Nb", 0.2888, 0.4675, 0.6501], ["O", 0.8487, 0.3365, 0.6742], ["O", 0.6824, 0.498, 0.9223], ["Nb", 0.8612, 0.4718, 0.8474], ["Nb", 0.4131, 0.0124, 0.705], ["Nb", 0.5408, 0.2847, 0.7645], ["O", 0.2259, 0.2039, 0.9166], ["Si", 0.3535, 0.879, 0.8416], ["O", 0.6637, 0.8134, 0.9647], ["Si", 0.4024, 0.0795, 0.9425], ["O", 0.4989, 0.5063, 0.9648], ["O", 0.9793, 0.4837, 0.6255], ["O", 0.1881, 0.3179, 0.9654], ["O", 0.9154, 0.8197, 0.7071], ["O", 0.1101, 0.382, 0.6723], ["Nb", 0.6216, 0.8382, 0.8288], ["O", 0.6502, 0.3175, 0.6278], ["Si", 0.1656, 0.665, 0.9531], ["Si", 0.8468, 0.0297, 0.6393], ["O", 0.6047, 0.6062, 0.7169], ["Si", 0.6643, 0.3486, 0.9319], ["O", 0.5573, 0.3904, 0.8071], ["O", 0.3432, 0.2361, 0.7697], ["O", 0.6347, 0.719, 0.9094], ["O", 0.506, 0.0301, 0.6265], ["O", 0.203, 0.9405, 0.7219], ["Si", 0.7539, 0.8586, 0.7654], ["O", 0.5051, 0.2149, 0.9229], ["O", 0.837, 0.6884, 0.9647], ["O", 0.4064, 0.6791, 0.7135], ["O", 0.5621, 0.9651, 0.7097], ["O", 0.6703, 0.3368, 0.9665], ["O", 0.1712, 0.6338, 0.7745], ["O", 0.7749, 0.3007, 0.9191], ["O", 0.0384, 0.6693, 0.6702], ["O", 0.8352, 0.1599, 0.6235], ["O", 0.4917, 0.1575, 0.6747], ["Si", 0.2521, 0.2374, 0.8816], ["O", 0.3082, 0.6634, 0.9654], ["Si", 0.8461, 0.2066, 0.9302], ["O", 0.4808, 0.0227, 0.9644], ["O", 0.6881, 0.449, 0.75], ["Si", 0.0228, 0.3141, 0.881], ["O", 0.3392, 0.8484, 0.8761], ["O", 0.1755, 0.8387, 0.6259], ["O", 0.9787, 0.0103, 0.6261], ["O", 0.0755, 0.8122, 0.8855], ["O", 0.0082, 0.2953, 0.9163], ["Nb", 0.1437, 0.7533, 0.7546], ["Si", 0.9462, 0.2651, 0.683], ["O", 0.6768, 0.895, 0.8665], ["O", 0.5536, 0.6284, 0.8355], ["O", 0.7535, 0.8542, 0.8006], ["Si", 0.0769, 0.9558, 0.7042], ["O", 0.9386, 0.6092, 0.8169], ["O", 0.1766, 0.0803, 0.8663], ["O", 0.3554, 0.4573, 0.7445], ["O", 0.1945, 0.8198, 0.8298], ["O", 0.901, 0.1577, 0.868], ["O", 0.6814, 0.0344, 0.8186], ["O", 0.4588, 0.4876, 0.6279], ["O", 0.2872, 0.9637, 0.9211], ["Si", 0.219, 0.8247, 0.8998], ["O", 0.7594, 0.5252, 0.6873], ["Si", 0.9963, 0.1526, 0.737], ["Si", 0.0424, 0.784, 0.8156], ["O", 0.4258, 0.7928, 0.8265], ["O", 0.3152, 0.1479, 0.9644], ["O", 0.8275, 0.6275, 0.6282]]}, "definitions": "The barrier for holes is the channel's valence edge less the insulator's, and that for electrons is the insulator's conduction edge less the channel's. By our own rule, the glass's valence edge passes over one filled level for every 20 anions, which in oxides usually puts it 0.2 to 0.7 eV under the highest, and with nitrogen can put it further. Its conduction edge passes over up to as many empty levels that are spread over fewer than ten atoms.", "run_times": ["r²SCAN and HSE06 on the channel's crystal (8 atoms): 8 s on 16 vCPUs (Intel Xeon).", "melt, quench and vibrations of the glass with PET-MAD, 6 runs (107 atoms): 1,964 to 2,079 s each on 4 vCPUs (AMD EPYC).", "r²SCAN relaxation of the glass in the DFT code, 6 runs (107 atoms): 195 to 845 s each on 16 vCPUs (AMD EPYC).", "levels of the glass in the DFT code, once with HSE06 and twice with dielectric-dependent PBE0, 6 runs (107 atoms): 280 to 565 s each on 16 vCPUs (AMD EPYC, Intel Xeon).", "melt and quench of the insulator on the channel with PET-MAD, 10 runs (284 atoms): 806 to 1,575 s each on 16 vCPUs (AMD EPYC, Intel Xeon).", "r²SCAN relaxation of the stack in the DFT code, 10 runs (380 atoms): 199 to 353 s each on 16 vCPUs (AMD EPYC, Intel Xeon)."]}